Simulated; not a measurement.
{"material": "amorphous Hf₀.₇Sn₀.₃O₁.₇₁N₀.₁₉ on 4H-SiC", "family": "amorphous insulators on GaN and silicon carbide", "design": {"channel": "4H-SiC", "host": "Hf", "guest": "Sn", "share": 0.3, "nitrogen": 0.1}, "what": "one periodic stack of amorphous Hf₀.₇Sn₀.₃O₁.₇₁N₀.₁₉ and 4H-SiC(0001), with two interfaces", "formula": "Hf23Sn10C120H24N8O66Si120", "method": "Quenched from the melt with the learned potential PET-MAD, and partly relaxed in r²SCAN with the channel's inner planes held. The barriers use this stack's line-up, HSE06 edges for the channel, and dielectric-dependent PBE0 edges for the vibrating glass. The channel is two mirrored halves, whose backs are capped with hydrogen and face each other across a gap.", "check_against_measurements": {"summary": "Barriers for holes were compared with 18 photoemission values from three groups, mostly of simple oxides on GaN. A change of insulator within one group's values was 0.63 eV off, against 1.03 eV for predicting no change, but among the metal oxides alone it was hardly better than predicting no change. Barriers for electrons failed the same check (1.6 eV off, no better than no change), and oxynitrides, the interface's own dipole and the other properties are unchecked.", "properties": {"barrier for holes": {"bar": "missed, with an error in a change of 0.63 eV, where 0.5 was allowed and predicting no change gives 1.03", "least_change_taken_as_resolved": "0.65 eV"}}, "failed": {"barrier for electrons": "an error in a change of 1.63 eV, against a bar of 0.50 and 1.60 for predicting no change"}}, "known_limit": "Against 12 measured cases on GaN and SiC, ten of this method's conduction edges were within about 0.8 eV, as often high as low. MgO's was about 3 eV too low, and that of an oxide of Al and Ti 1.5 eV too high. So a change in the barrier for electrons between insulators was no better than predicting none.", "caveats": ["By our own rule, a cell is partly crystallised if its cations' strongest Bragg peak is over half a perfect crystal's. Glassy ones have 0.15 to 0.4 of it, and some lie between.", "The hybrid's gaps of these glasses can miss those of real films by about 2 eV either way. Silica's is 9.9 eV against a measured 8.9 (Afanas'ev and Stesmans, 2000), and MgO's barriers on GaN are 2.3 eV for holes and 0.1 for electrons, against a measured 1.2 and 2.8 (Supardan and colleagues, 2019)."], "against_photoemission": "This very pair wasn't compared. In the check's HfO₂ on 4H-SiC, the insulator's conduction edge over the channel's valence edge is 0.23 eV above one group's measured value, and the barrier for holes is 0.57 eV above one group's measured value. Nitrogen moves the valence edge, and this design may miss by another amount.", "quench_ps": 13.8, "partly_crystallised": false, "strongest_bragg_peak_of_the_cations": 0.274, "barriers_ev": {"electrons": -0.429, "holes": 1.68}, "r2scan_gap_at_one_k_point_ev": 1.666, "largest_force_left_ev_angstrom": 1.398, "structure_from_learned_potential": {"lattice_angstrom": [[9.228, 5.328, 0.0], [-9.228, 5.328, 0.0], [0.0, 0.0, 43.935]], "sites_fractional": [["Si", 0.9928, 0.4994, 0.6244], ["Si", 0.1644, 0.8357, 0.624], ["Si", 0.9966, 0.0043, 0.6249], ["Si", 0.168, 0.3356, 0.6243], ["Si", 0.3281, 0.6669, 0.6238], ["Si", 0.3306, 0.1663, 0.6245], ["Si", 0.499, 0.5038, 0.6242], ["Si", 0.6675, 0.8363, 0.6249], ["Si", 0.4972, 0.0029, 0.625], ["Si", 0.6646, 0.3357, 0.6225], ["Si", 0.8331, 0.6682, 0.6226], ["Si", 0.8289, 0.1664, 0.6257], ["C", 0.1614, 0.6667, 0.6097], ["C", 0.3311, 0.0013, 0.6094], ["C", 0.1654, 0.1681, 0.6099], ["C", 0.3309, 0.502, 0.6091], ["C", 0.4975, 0.8346, 0.6108], ["C", 0.4959, 0.3336, 0.6097], ["C", 0.666, 0.6689, 0.6088], ["C", 0.8321, 0.0034, 0.6095], ["C", 0.665, 0.1675, 0.6097], ["C", 0.8314, 0.5007, 0.6083], ["C", 0.9996, 0.8384, 0.6098], ["C", 0.998, 0.3338, 0.6111], ["Si", 0.1655, 0.6664, 0.5667], ["Si", 0.333, 0.0003, 0.5667], ["Si", 0.1664, 0.1668, 0.5668], ["Si", 0.3329, 0.5004, 0.5666], ["Si", 0.4997, 0.8335, 0.5673], ["Si", 0.4989, 0.3332, 0.5668], ["Si", 0.6664, 0.6672, 0.5666], ["Si", 0.8332, 0.0006, 0.5669], ["Si", 0.6665, 0.1663, 0.5669], ["Si", 0.8332, 0.5001, 0.5661], ["Si", 1.0, 0.8348, 0.5668], ["Si", 0.9995, 0.3332, 0.5673], ["C", 0.1667, 0.5, 0.5522], ["C", 0.3333, 0.8333, 0.5522], ["C", 0.1667, 1.0, 0.5522], ["C", 0.3333, 0.3333, 0.5522], ["C", 0.5, 0.6667, 0.5522], ["C", 0.5, 0.1667, 0.5522], ["C", 0.6667, 0.5, 0.5522], ["C", 0.8333, 0.8333, 0.5522], ["C", 0.6667, 1.0, 0.5522], ["C", 0.8333, 0.3333, 0.5522], ["C", 0.0, 0.6667, 0.5522], ["C", 0.0, 0.1667, 0.5522], ["Si", 0.1667, 0.5, 0.5091], ["Si", 0.3333, 0.8333, 0.5091], ["Si", 0.1667, 1.0, 0.5091], ["Si", 0.3333, 0.3333, 0.5091], ["Si", 0.5, 0.6667, 0.5091], ["Si", 0.5, 0.1667, 0.5091], ["Si", 0.6667, 0.5, 0.5091], ["Si", 0.8333, 0.8333, 0.5091], ["Si", 0.6667, 1.0, 0.5091], ["Si", 0.8333, 0.3333, 0.5091], ["Si", 0.0, 0.6667, 0.5091], ["Si", 0.0, 0.1667, 0.5091], ["C", 0.1667, 0.6667, 0.4948], ["C", 0.3333, 0.0, 0.4948], ["C", 0.1667, 0.1667, 0.4948], ["C", 0.3333, 0.5, 0.4948], ["C", 0.5, 0.8333, 0.4948], ["C", 0.5, 0.3333, 0.4948], ["C", 0.6667, 0.6667, 0.4948], ["C", 0.8333, 0.0, 0.4948], ["C", 0.6667, 0.1667, 0.4948], ["C", 0.8333, 0.5, 0.4948], ["C", 0.0, 0.8333, 0.4948], ["C", 0.0, 0.3333, 0.4948], ["Si", 0.1667, 0.6667, 0.4518], ["Si", 0.3333, 0.0, 0.4518], ["Si", 0.1667, 0.1667, 0.4518], ["Si", 0.3333, 0.5, 0.4518], ["Si", 0.5, 0.8333, 0.4518], ["Si", 0.5, 0.3333, 0.4518], ["Si", 0.6667, 0.6667, 0.4518], ["Si", 0.8333, 0.0, 0.4518], ["Si", 0.6667, 0.1667, 0.4518], ["Si", 0.8333, 0.5, 0.4518], ["Si", 0.0, 0.8333, 0.4518], ["Si", 0.0, 0.3333, 0.4518], ["C", 1.0, 0.5, 0.4376], ["C", 0.1667, 0.8333, 0.4376], ["C", 0.0, 0.0, 0.4376], ["C", 0.1667, 0.3333, 0.4376], ["C", 0.3333, 0.6667, 0.4376], ["C", 0.3333, 0.1667, 0.4376], ["C", 0.5, 0.5, 0.4376], ["C", 0.6667, 0.8333, 0.4376], ["C", 0.5, 1.0, 0.4376], ["C", 0.6667, 0.3333, 0.4376], ["C", 0.8333, 0.6667, 0.4376], ["C", 0.8333, 0.1667, 0.4376], ["Si", 1.0, 0.5, 0.3945], ["Si", 0.1667, 0.8333, 0.3945], ["Si", 0.0, 0.0, 0.3945], ["Si", 0.1667, 0.3333, 0.3945], ["Si", 0.3333, 0.6667, 0.3945], ["Si", 0.3333, 0.1667, 0.3945], ["Si", 0.5, 0.5, 0.3945], ["Si", 0.6667, 0.8333, 0.3945], ["Si", 0.5, 1.0, 0.3945], ["Si", 0.6667, 0.3333, 0.3945], ["Si", 0.8333, 0.6667, 0.3945], ["Si", 0.8333, 0.1667, 0.3945], ["C", 0.1667, 0.6667, 0.3802], ["C", 0.3333, 0.0, 0.3802], ["C", 0.1667, 0.1667, 0.3802], ["C", 0.3333, 0.5, 0.3802], ["C", 0.5, 0.8333, 0.3802], ["C", 0.5, 0.3333, 0.3802], ["C", 0.6667, 0.6667, 0.3802], ["C", 0.8333, 0.0, 0.3802], ["C", 0.6667, 0.1667, 0.3802], ["C", 0.8333, 0.5, 0.3802], ["C", 0.0, 0.8333, 0.3802], ["C", 0.0, 0.3333, 0.3802], ["H", 0.1667, 0.6667, 0.3558], ["H", 0.3333, 0.0, 0.3558], ["H", 0.1667, 0.1667, 0.3558], ["H", 0.3333, 0.5, 0.3558], ["H", 0.5, 0.8333, 0.3558], ["H", 0.5, 0.3333, 0.3558], ["H", 0.6667, 0.6667, 0.3558], ["H", 0.8333, 0.0, 0.3558], ["H", 0.6667, 0.1667, 0.3558], ["H", 0.8333, 0.5, 0.3558], ["H", 0.0, 0.8333, 0.3558], ["H", 0.0, 0.3333, 0.3558], ["Si", 0.9975, 0.4973, 0.9998], ["Si", 0.1681, 0.8282, 0.998], ["Si", 0.003, 0.9993, 0.0003], ["Si", 0.1641, 0.3327, 0.9992], ["Si", 0.3353, 0.6664, 0.999], ["Si", 0.3335, 0.1659, 0.9995], ["Si", 0.4993, 0.4996, 0.9997], ["Si", 0.67, 0.834, 0.9991], ["Si", 0.4991, 0.9981, 0.9992], ["Si", 0.668, 0.3339, 0.9992], ["Si", 0.8317, 0.6648, 0.0005], ["Si", 0.8331, 0.1648, 0.0014], ["C", 0.1668, 0.6633, 0.0137], ["C", 0.3322, 0.9978, 0.0135], ["C", 0.1673, 0.1679, 0.0139], ["C", 0.3313, 0.4982, 0.014], ["C", 0.5012, 0.8325, 0.0139], ["C", 0.5004, 0.3326, 0.0139], ["C", 0.6662, 0.6661, 0.0144], ["C", 0.8361, 0.9996, 0.0149], ["C", 0.6654, 0.1656, 0.0141], ["C", 0.8336, 0.5, 0.0147], ["C", 0.0018, 0.8313, 0.0137], ["C", 0.9995, 0.3325, 0.0145], ["Si", 0.1668, 0.6663, 0.0567], ["Si", 0.333, 0.9993, 0.0567], ["Si", 0.1668, 0.1672, 0.057], ["Si", 0.3327, 0.4997, 0.0569], ["Si", 0.5001, 0.8331, 0.0568], ["Si", 0.5002, 0.3332, 0.0568], ["Si", 0.6664, 0.6666, 0.0571], ["Si", 0.8337, 0.9997, 0.0574], ["Si", 0.666, 0.1664, 0.057], ["Si", 0.8334, 0.5001, 0.0572], ["Si", 0.0006, 0.8329, 0.0569], ["Si", 0.0003, 0.3335, 0.0573], ["C", 0.1667, 0.5, 0.0715], ["C", 0.3333, 0.8333, 0.0715], ["C", 0.1667, 1.0, 0.0715], ["C", 0.3333, 0.3333, 0.0715], ["C", 0.5, 0.6667, 0.0715], ["C", 0.5, 0.1667, 0.0715], ["C", 0.6667, 0.5, 0.0715], ["C", 0.8333, 0.8333, 0.0715], ["C", 0.6667, 1.0, 0.0715], ["C", 0.8333, 0.3333, 0.0715], ["C", 0.0, 0.6667, 0.0715], ["C", 0.0, 0.1667, 0.0715], ["Si", 0.1667, 0.5, 0.1146], ["Si", 0.3333, 0.8333, 0.1146], ["Si", 0.1667, 1.0, 0.1146], ["Si", 0.3333, 0.3333, 0.1146], ["Si", 0.5, 0.6667, 0.1146], ["Si", 0.5, 0.1667, 0.1146], ["Si", 0.6667, 0.5, 0.1146], ["Si", 0.8333, 0.8333, 0.1146], ["Si", 0.6667, 1.0, 0.1146], ["Si", 0.8333, 0.3333, 0.1146], ["Si", 0.0, 0.6667, 0.1146], ["Si", 0.0, 0.1667, 0.1146], ["C", 0.1667, 0.6667, 0.129], ["C", 0.3333, 0.0, 0.129], ["C", 0.1667, 0.1667, 0.129], ["C", 0.3333, 0.5, 0.129], ["C", 0.5, 0.8333, 0.129], ["C", 0.5, 0.3333, 0.129], ["C", 0.6667, 0.6667, 0.129], ["C", 0.8333, 0.0, 0.129], ["C", 0.6667, 0.1667, 0.129], ["C", 0.8333, 0.5, 0.129], ["C", 0.0, 0.8333, 0.129], ["C", 0.0, 0.3333, 0.129], ["Si", 0.1667, 0.6667, 0.1719], ["Si", 0.3333, 0.0, 0.1719], ["Si", 0.1667, 0.1667, 0.1719], ["Si", 0.3333, 0.5, 0.1719], ["Si", 0.5, 0.8333, 0.1719], ["Si", 0.5, 0.3333, 0.1719], ["Si", 0.6667, 0.6667, 0.1719], ["Si", 0.8333, 0.0, 0.1719], ["Si", 0.6667, 0.1667, 0.1719], ["Si", 0.8333, 0.5, 0.1719], ["Si", 0.0, 0.8333, 0.1719], ["Si", 0.0, 0.3333, 0.1719], ["C", 1.0, 0.5, 0.1861], ["C", 0.1667, 0.8333, 0.1861], ["C", 0.0, 0.0, 0.1861], ["C", 0.1667, 0.3333, 0.1861], ["C", 0.3333, 0.6667, 0.1861], ["C", 0.3333, 0.1667, 0.1861], ["C", 0.5, 0.5, 0.1861], ["C", 0.6667, 0.8333, 0.1861], ["C", 0.5, 1.0, 0.1861], ["C", 0.6667, 0.3333, 0.1861], ["C", 0.8333, 0.6667, 0.1861], ["C", 0.8333, 0.1667, 0.1861], ["Si", 1.0, 0.5, 0.2292], ["Si", 0.1667, 0.8333, 0.2292], ["Si", 0.0, 0.0, 0.2292], ["Si", 0.1667, 0.3333, 0.2292], ["Si", 0.3333, 0.6667, 0.2292], ["Si", 0.3333, 0.1667, 0.2292], ["Si", 0.5, 0.5, 0.2292], ["Si", 0.6667, 0.8333, 0.2292], ["Si", 0.5, 1.0, 0.2292], ["Si", 0.6667, 0.3333, 0.2292], ["Si", 0.8333, 0.6667, 0.2292], ["Si", 0.8333, 0.1667, 0.2292], ["C", 0.1667, 0.6667, 0.2436], ["C", 0.3333, 0.0, 0.2436], ["C", 0.1667, 0.1667, 0.2436], ["C", 0.3333, 0.5, 0.2436], ["C", 0.5, 0.8333, 0.2436], ["C", 0.5, 0.3333, 0.2436], ["C", 0.6667, 0.6667, 0.2436], ["C", 0.8333, 0.0, 0.2436], ["C", 0.6667, 0.1667, 0.2436], ["C", 0.8333, 0.5, 0.2436], ["C", 0.0, 0.8333, 0.2436], ["C", 0.0, 0.3333, 0.2436], ["H", 0.1667, 0.6667, 0.2679], ["H", 0.3333, 0.0, 0.2679], ["H", 0.1667, 0.1667, 0.2679], ["H", 0.3333, 0.5, 0.2679], ["H", 0.5, 0.8333, 0.2679], ["H", 0.5, 0.3333, 0.2679], ["H", 0.6667, 0.6667, 0.2679], ["H", 0.8333, 0.0, 0.2679], ["H", 0.6667, 0.1667, 0.2679], ["H", 0.8333, 0.5, 0.2679], ["H", 0.0, 0.8333, 0.2679], ["H", 0.0, 0.3333, 0.2679], ["O", 0.9823, 0.484, 0.9625], ["Hf", 0.3449, 0.4927, 0.9324], ["O", 0.0005, 0.242, 0.7846], ["Hf", 0.494, 0.4279, 0.8746], ["N", 0.5445, 0.2149, 0.7176], ["O", 0.4884, 0.5029, 0.9631], ["O", 0.5208, 0.6521, 0.7166], ["Hf", 0.3527, 0.5264, 0.6911], ["O", 0.6276, 0.5874, 0.761], ["O", 0.0208, 0.6636, 0.725], ["Sn", 0.7547, 0.352, 0.6967], ["O", 0.3234, 0.3131, 0.9088], ["O", 0.7201, 0.5183, 0.715], ["N", 0.6917, 0.8489, 0.9609], ["O", 0.0509, 0.296, 0.8934], ["O", 0.1924, 0.1376, 0.7874], ["O", 0.6277, 0.4128, 0.9024], ["Hf", 0.068, 0.4894, 0.8718], ["N", 0.4981, 0.5187, 0.6621], ["Hf", 0.5151, 0.383, 0.7358], ["Hf", 0.616, 0.7917, 0.7575], ["Hf", 0.8175, 0.1233, 0.8137], ["O", 0.8389, 0.6664, 0.6592], ["O", 0.1642, 0.5066, 0.7107], ["O", 0.6596, 0.343, 0.659], ["Sn", 0.0345, 0.3635, 0.7448], ["N", 0.8422, 0.5783, 0.7904], ["Sn", 0.0251, 0.7316, 0.8115], ["Hf", 0.2266, 0.771, 0.7545], ["O", 0.7396, 0.8822, 0.9017], ["Hf", 0.2755, 0.7715, 0.9255], ["Hf", 0.6447, 0.9771, 0.9342], ["O", 0.8214, 0.163, 0.6631], ["O", 0.3033, 0.83, 0.7109], ["O", 0.4745, 0.8512, 0.9067], ["Hf", 0.7876, 0.4956, 0.9298], ["Hf", 0.7878, 0.4076, 0.8217], ["O", 0.7237, 0.9746, 0.8486], ["O", 0.3957, 0.7381, 0.8456], ["O", 0.8327, 0.1632, 0.9641], ["O", 0.9991, 0.1344, 0.8374], ["N", 0.6866, 0.847, 0.663], ["O", 0.1733, 0.4683, 0.8352], ["O", 0.6831, 0.9896, 0.7806], ["O", 0.6138, 0.3955, 0.8377], ["O", 0.6806, 0.3479, 0.9627], ["Hf", 0.3745, 0.0347, 0.6957], ["O", 0.9778, 0.499, 0.6622], ["O", 0.1696, 0.8353, 0.6612], ["O", 0.316, 0.1509, 0.6625], ["O", 0.8814, 0.7014, 0.9069], ["O", 0.3303, 0.3475, 0.7153], ["Hf", 0.903, 0.0852, 0.8797], ["O", 0.2505, 0.959, 0.9082], ["O", 0.3351, 0.4579, 0.7905], ["N", 0.0119, 0.1545, 0.7231], ["O", 0.3332, 0.1686, 0.9628], ["Sn", 0.3725, 0.1097, 0.8019], ["O", 0.5504, 0.7065, 0.8004], ["O", 0.7913, 0.1433, 0.9094], ["Hf", 0.565, 0.7744, 0.8675], ["O", 0.8661, 0.2916, 0.8442], ["Sn", 0.2107, 0.1108, 0.9268], ["O", 0.9074, 0.4356, 0.9061], ["O", 0.1316, 0.5485, 0.7704], ["O", 0.0134, 0.9961, 0.9628], ["O", 0.5954, 0.615, 0.8487], ["Sn", 0.0487, 0.0248, 0.7548], ["Sn", 0.9687, 0.3211, 0.9339], ["O", 0.2255, 0.7727, 0.8031], ["O", 0.4044, 0.0079, 0.7613], ["O", 0.1985, 0.0381, 0.7175], ["O", 0.0761, 0.8454, 0.7672], ["Hf", 0.6275, 0.1144, 0.7529], ["O", 0.815, 0.8271, 0.7158], ["O", 0.4043, 0.7503, 0.7626], ["O", 0.501, 0.9918, 0.962], ["O", 0.3388, 0.6647, 0.9615], ["O", 0.4872, 0.0139, 0.6616], ["O", 0.1547, 0.3357, 0.9607], ["O", 0.7148, 0.2321, 0.7934], ["Hf", 0.062, 0.8371, 0.883], ["O", 0.9636, 0.5736, 0.8454], ["O", 0.2043, 0.5502, 0.9137], ["O", 0.0521, 0.8805, 0.8405], ["Hf", 0.8031, 0.0077, 0.6941], ["O", 0.4966, 0.3192, 0.7784], ["Sn", 0.1327, 0.6624, 0.6877], ["Hf", 0.326, 0.6429, 0.8048], ["Hf", 0.5406, 0.5083, 0.8055], ["O", 0.1751, 0.8133, 0.9613], ["O", 0.149, 0.7089, 0.8872], ["Hf", 0.8523, 0.8427, 0.9345], ["O", 0.8274, 0.6651, 0.9629], ["O", 0.9978, 0.0252, 0.6624], ["O", 0.6469, 0.9687, 0.7242], ["O", 0.3033, 0.6529, 0.6612], ["O", 0.3535, 0.3309, 0.8389], ["O", 0.8506, 0.8638, 0.7707], ["O", 0.4817, 0.5923, 0.8986], ["Hf", 0.8573, 0.6834, 0.7497], ["Hf", 0.6874, 0.6754, 0.6841], ["N", 0.827, 0.2877, 0.7314], ["Sn", 0.1636, 0.1726, 0.6903], ["Sn", 0.1741, 0.2902, 0.815], ["N", 0.0199, 0.002, 0.9032], ["O", 0.1847, 0.3375, 0.6618]]}, "structure_after_r2scan": {"lattice_angstrom": [[9.228, 5.328, 0.0], [-9.228, 5.328, 0.0], [0.0, 0.0, 43.935]], "sites_fractional": [["Si", 0.9933, 0.4984, 0.6239], ["Si", 0.1659, 0.8361, 0.6237], ["Si", 0.9974, 0.0045, 0.6243], ["Si", 0.1683, 0.3356, 0.6239], ["Si", 0.3284, 0.6668, 0.6235], ["Si", 0.3312, 0.1661, 0.6237], ["Si", 0.4994, 0.5028, 0.6239], ["Si", 0.6693, 0.8372, 0.6243], ["Si", 0.4981, 0.0021, 0.6242], ["Si", 0.6643, 0.3345, 0.6223], ["Si", 0.8348, 0.6675, 0.6224], ["Si", 0.8295, 0.1673, 0.6248], ["C", 0.1619, 0.6666, 0.6099], ["C", 0.3321, 0.0011, 0.6093], ["C", 0.166, 0.1683, 0.6099], ["C", 0.3317, 0.5022, 0.6093], ["C", 0.4985, 0.8338, 0.6109], ["C", 0.4966, 0.3335, 0.6097], ["C", 0.6674, 0.669, 0.6091], ["C", 0.8328, 0.0038, 0.6094], ["C", 0.6653, 0.1673, 0.6095], ["C", 0.8316, 0.4997, 0.6084], ["C", 0.0007, 0.8383, 0.61], ["C", 0.999, 0.3338, 0.611], ["Si", 0.1654, 0.6663, 0.5666], ["Si", 0.333, 0.0002, 0.5664], ["Si", 0.1665, 0.1667, 0.5666], ["Si", 0.333, 0.5003, 0.5665], ["Si", 0.4999, 0.8332, 0.567], ["Si", 0.499, 0.3332, 0.5665], ["Si", 0.6666, 0.6671, 0.5665], ["Si", 0.8332, 0.0006, 0.5666], ["Si", 0.6664, 0.1662, 0.5665], ["Si", 0.833, 0.4997, 0.566], ["Si", 0.0002, 0.8347, 0.5666], ["Si", 0.9996, 0.3331, 0.567], ["C", 0.1667, 0.5, 0.5522], ["C", 0.3333, 0.8333, 0.5522], ["C", 0.1667, 1.0, 0.5522], ["C", 0.3333, 0.3333, 0.5522], ["C", 0.5, 0.6667, 0.5522], ["C", 0.5, 0.1667, 0.5522], ["C", 0.6667, 0.5, 0.5522], ["C", 0.8333, 0.8333, 0.5522], ["C", 0.6667, 1.0, 0.5522], ["C", 0.8333, 0.3333, 0.5522], ["C", 0.0, 0.6667, 0.5522], ["C", 0.0, 0.1667, 0.5522], ["Si", 0.1667, 0.5, 0.5091], ["Si", 0.3333, 0.8333, 0.5091], ["Si", 0.1667, 1.0, 0.5091], ["Si", 0.3333, 0.3333, 0.5091], ["Si", 0.5, 0.6667, 0.5091], ["Si", 0.5, 0.1667, 0.5091], ["Si", 0.6667, 0.5, 0.5091], ["Si", 0.8333, 0.8333, 0.5091], ["Si", 0.6667, 1.0, 0.5091], ["Si", 0.8333, 0.3333, 0.5091], ["Si", 0.0, 0.6667, 0.5091], ["Si", 0.0, 0.1667, 0.5091], ["C", 0.1667, 0.6667, 0.4948], ["C", 0.3333, 0.0, 0.4948], ["C", 0.1667, 0.1667, 0.4948], ["C", 0.3333, 0.5, 0.4948], ["C", 0.5, 0.8333, 0.4948], ["C", 0.5, 0.3333, 0.4948], ["C", 0.6667, 0.6667, 0.4948], ["C", 0.8333, 0.0, 0.4948], ["C", 0.6667, 0.1667, 0.4948], ["C", 0.8333, 0.5, 0.4948], ["C", 0.0, 0.8333, 0.4948], ["C", 0.0, 0.3333, 0.4948], ["Si", 0.1667, 0.6667, 0.4518], ["Si", 0.3333, 0.0, 0.4518], ["Si", 0.1667, 0.1667, 0.4518], ["Si", 0.3333, 0.5, 0.4518], ["Si", 0.5, 0.8333, 0.4518], ["Si", 0.5, 0.3333, 0.4518], ["Si", 0.6667, 0.6667, 0.4518], ["Si", 0.8333, 0.0, 0.4518], ["Si", 0.6667, 0.1667, 0.4518], ["Si", 0.8333, 0.5, 0.4518], ["Si", 0.0, 0.8333, 0.4518], ["Si", 0.0, 0.3333, 0.4518], ["C", 1.0, 0.5, 0.4376], ["C", 0.1667, 0.8333, 0.4376], ["C", 0.0, 0.0, 0.4376], ["C", 0.1667, 0.3333, 0.4376], ["C", 0.3333, 0.6667, 0.4376], ["C", 0.3333, 0.1667, 0.4376], ["C", 0.5, 0.5, 0.4376], ["C", 0.6667, 0.8333, 0.4376], ["C", 0.5, 1.0, 0.4376], ["C", 0.6667, 0.3333, 0.4376], ["C", 0.8333, 0.6667, 0.4376], ["C", 0.8333, 0.1667, 0.4376], ["Si", 1.0, 0.5, 0.3945], ["Si", 0.1667, 0.8333, 0.3945], ["Si", 0.0, 0.0, 0.3945], ["Si", 0.1667, 0.3333, 0.3945], ["Si", 0.3333, 0.6667, 0.3945], ["Si", 0.3333, 0.1667, 0.3945], ["Si", 0.5, 0.5, 0.3945], ["Si", 0.6667, 0.8333, 0.3945], ["Si", 0.5, 1.0, 0.3945], ["Si", 0.6667, 0.3333, 0.3945], ["Si", 0.8333, 0.6667, 0.3945], ["Si", 0.8333, 0.1667, 0.3945], ["C", 0.1667, 0.6667, 0.3802], ["C", 0.3333, 0.0, 0.3802], ["C", 0.1667, 0.1667, 0.3802], ["C", 0.3333, 0.5, 0.3802], ["C", 0.5, 0.8333, 0.3802], ["C", 0.5, 0.3333, 0.3802], ["C", 0.6667, 0.6667, 0.3802], ["C", 0.8333, 0.0, 0.3802], ["C", 0.6667, 0.1667, 0.3802], ["C", 0.8333, 0.5, 0.3802], ["C", 0.0, 0.8333, 0.3802], ["C", 0.0, 0.3333, 0.3802], ["H", 0.1667, 0.6667, 0.3558], ["H", 0.3333, 0.0, 0.3558], ["H", 0.1667, 0.1667, 0.3558], ["H", 0.3333, 0.5, 0.3558], ["H", 0.5, 0.8333, 0.3558], ["H", 0.5, 0.3333, 0.3558], ["H", 0.6667, 0.6667, 0.3558], ["H", 0.8333, 0.0, 0.3558], ["H", 0.6667, 0.1667, 0.3558], ["H", 0.8333, 0.5, 0.3558], ["H", 0.0, 0.8333, 0.3558], ["H", 0.0, 0.3333, 0.3558], ["Si", 0.9979, 0.4966, 0.9998], ["Si", 0.1682, 0.8274, 0.9982], ["Si", 0.0036, 0.9987, 0.0008], ["Si", 0.1648, 0.3316, 0.9994], ["Si", 0.336, 0.6651, 0.9992], ["Si", 0.3344, 0.1656, 0.9998], ["Si", 0.5, 0.4986, 1.0], ["Si", 0.6712, 0.833, 0.9994], ["Si", 0.4986, 0.9959, 0.9991], ["Si", 0.6679, 0.3334, 0.9989], ["Si", 0.8323, 0.6638, 0.001], ["Si", 0.8329, 0.1636, 0.0017], ["C", 0.1672, 0.6625, 0.0134], ["C", 0.3327, 0.9972, 0.0132], ["C", 0.1681, 0.1673, 0.0138], ["C", 0.3319, 0.4972, 0.0137], ["C", 0.5017, 0.8316, 0.0137], ["C", 0.5012, 0.3321, 0.0137], ["C", 0.6666, 0.6648, 0.0143], ["C", 0.8367, 0.9992, 0.0149], ["C", 0.665, 0.1646, 0.0135], ["C", 0.834, 0.4988, 0.0144], ["C", 0.0021, 0.8305, 0.0136], ["C", 0.0, 0.3317, 0.0141], ["Si", 0.1667, 0.666, 0.0568], ["Si", 0.3331, 0.9992, 0.0567], ["Si", 0.1669, 0.1672, 0.0571], ["Si", 0.3327, 0.4994, 0.057], ["Si", 0.5003, 0.8329, 0.0568], ["Si", 0.5004, 0.3331, 0.0569], ["Si", 0.6664, 0.6664, 0.0572], ["Si", 0.8338, 0.9996, 0.0575], ["Si", 0.6656, 0.1661, 0.0569], ["Si", 0.8333, 0.4998, 0.0573], ["Si", 0.0006, 0.8326, 0.057], ["Si", 0.0004, 0.3333, 0.0573], ["C", 0.1667, 0.5, 0.0715], ["C", 0.3333, 0.8333, 0.0715], ["C", 0.1667, 1.0, 0.0715], ["C", 0.3333, 0.3333, 0.0715], ["C", 0.5, 0.6667, 0.0715], ["C", 0.5, 0.1667, 0.0715], ["C", 0.6667, 0.5, 0.0715], ["C", 0.8333, 0.8333, 0.0715], ["C", 0.6667, 1.0, 0.0715], ["C", 0.8333, 0.3333, 0.0715], ["C", 0.0, 0.6667, 0.0715], ["C", 0.0, 0.1667, 0.0715], ["Si", 0.1667, 0.5, 0.1146], ["Si", 0.3333, 0.8333, 0.1146], ["Si", 0.1667, 1.0, 0.1146], ["Si", 0.3333, 0.3333, 0.1146], ["Si", 0.5, 0.6667, 0.1146], ["Si", 0.5, 0.1667, 0.1146], ["Si", 0.6667, 0.5, 0.1146], ["Si", 0.8333, 0.8333, 0.1146], ["Si", 0.6667, 1.0, 0.1146], ["Si", 0.8333, 0.3333, 0.1146], ["Si", 0.0, 0.6667, 0.1146], ["Si", 0.0, 0.1667, 0.1146], ["C", 0.1667, 0.6667, 0.129], ["C", 0.3333, 0.0, 0.129], ["C", 0.1667, 0.1667, 0.129], ["C", 0.3333, 0.5, 0.129], ["C", 0.5, 0.8333, 0.129], ["C", 0.5, 0.3333, 0.129], ["C", 0.6667, 0.6667, 0.129], ["C", 0.8333, 0.0, 0.129], ["C", 0.6667, 0.1667, 0.129], ["C", 0.8333, 0.5, 0.129], ["C", 0.0, 0.8333, 0.129], ["C", 0.0, 0.3333, 0.129], ["Si", 0.1667, 0.6667, 0.1719], ["Si", 0.3333, 0.0, 0.1719], ["Si", 0.1667, 0.1667, 0.1719], ["Si", 0.3333, 0.5, 0.1719], ["Si", 0.5, 0.8333, 0.1719], ["Si", 0.5, 0.3333, 0.1719], ["Si", 0.6667, 0.6667, 0.1719], ["Si", 0.8333, 0.0, 0.1719], ["Si", 0.6667, 0.1667, 0.1719], ["Si", 0.8333, 0.5, 0.1719], ["Si", 0.0, 0.8333, 0.1719], ["Si", 0.0, 0.3333, 0.1719], ["C", 1.0, 0.5, 0.1861], ["C", 0.1667, 0.8333, 0.1861], ["C", 0.0, 0.0, 0.1861], ["C", 0.1667, 0.3333, 0.1861], ["C", 0.3333, 0.6667, 0.1861], ["C", 0.3333, 0.1667, 0.1861], ["C", 0.5, 0.5, 0.1861], ["C", 0.6667, 0.8333, 0.1861], ["C", 0.5, 1.0, 0.1861], ["C", 0.6667, 0.3333, 0.1861], ["C", 0.8333, 0.6667, 0.1861], ["C", 0.8333, 0.1667, 0.1861], ["Si", 1.0, 0.5, 0.2292], ["Si", 0.1667, 0.8333, 0.2292], ["Si", 0.0, 0.0, 0.2292], ["Si", 0.1667, 0.3333, 0.2292], ["Si", 0.3333, 0.6667, 0.2292], ["Si", 0.3333, 0.1667, 0.2292], ["Si", 0.5, 0.5, 0.2292], ["Si", 0.6667, 0.8333, 0.2292], ["Si", 0.5, 1.0, 0.2292], ["Si", 0.6667, 0.3333, 0.2292], ["Si", 0.8333, 0.6667, 0.2292], ["Si", 0.8333, 0.1667, 0.2292], ["C", 0.1667, 0.6667, 0.2436], ["C", 0.3333, 0.0, 0.2436], ["C", 0.1667, 0.1667, 0.2436], ["C", 0.3333, 0.5, 0.2436], ["C", 0.5, 0.8333, 0.2436], ["C", 0.5, 0.3333, 0.2436], ["C", 0.6667, 0.6667, 0.2436], ["C", 0.8333, 0.0, 0.2436], ["C", 0.6667, 0.1667, 0.2436], ["C", 0.8333, 0.5, 0.2436], ["C", 0.0, 0.8333, 0.2436], ["C", 0.0, 0.3333, 0.2436], ["H", 0.1667, 0.6667, 0.2679], ["H", 0.3333, 0.0, 0.2679], ["H", 0.1667, 0.1667, 0.2679], ["H", 0.3333, 0.5, 0.2679], ["H", 0.5, 0.8333, 0.2679], ["H", 0.5, 0.3333, 0.2679], ["H", 0.6667, 0.6667, 0.2679], ["H", 0.8333, 0.0, 0.2679], ["H", 0.6667, 0.1667, 0.2679], ["H", 0.8333, 0.5, 0.2679], ["H", 0.0, 0.8333, 0.2679], ["H", 0.0, 0.3333, 0.2679], ["O", 0.9816, 0.4815, 0.9619], ["Hf", 0.3497, 0.4885, 0.9327], ["O", 0.008, 0.2306, 0.7848], ["Hf", 0.4997, 0.4148, 0.8746], ["N", 0.5366, 0.2025, 0.7182], ["O", 0.4911, 0.501, 0.963], ["O", 0.5213, 0.6559, 0.7148], ["Hf", 0.3525, 0.5256, 0.6903], ["O", 0.6367, 0.5956, 0.757], ["O", 0.0133, 0.6457, 0.7244], ["Sn", 0.7608, 0.3462, 0.6951], ["O", 0.3322, 0.3083, 0.9073], ["O", 0.7237, 0.5108, 0.7134], ["N", 0.6958, 0.8477, 0.9608], ["O", 0.0588, 0.2968, 0.8946], ["O", 0.2012, 0.1399, 0.7841], ["O", 0.6454, 0.4219, 0.8994], ["Hf", 0.0857, 0.4948, 0.8743], ["N", 0.4996, 0.5156, 0.6623], ["Hf", 0.5212, 0.3822, 0.7321], ["Hf", 0.6233, 0.7973, 0.7546], ["Hf", 0.8235, 0.1144, 0.8139], ["O", 0.8419, 0.666, 0.6592], ["O", 0.1719, 0.5171, 0.7127], ["O", 0.6556, 0.336, 0.659], ["Sn", 0.0346, 0.3439, 0.7437], ["N", 0.829, 0.5792, 0.793], ["Sn", 0.0282, 0.7245, 0.8116], ["Hf", 0.2072, 0.7206, 0.7543], ["O", 0.7484, 0.8819, 0.9019], ["Hf", 0.2864, 0.7763, 0.9269], ["Hf", 0.6498, 0.9769, 0.935], ["O", 0.8206, 0.1643, 0.6628], ["O", 0.297, 0.8306, 0.7134], ["O", 0.4834, 0.8465, 0.9063], ["Hf", 0.8, 0.4987, 0.9306], ["Hf", 0.7938, 0.3962, 0.8238], ["O", 0.7307, 0.9651, 0.8484], ["O", 0.4098, 0.7388, 0.8456], ["O", 0.8312, 0.161, 0.9641], ["O", 0.0043, 0.1279, 0.8376], ["N", 0.6946, 0.8484, 0.663], ["O", 0.1893, 0.4601, 0.8379], ["O", 0.6908, 0.9908, 0.7794], ["O", 0.6042, 0.3737, 0.8349], ["O", 0.682, 0.3491, 0.9618], ["Hf", 0.3698, 0.0254, 0.6934], ["O", 0.9793, 0.4962, 0.6622], ["O", 0.1753, 0.838, 0.6615], ["O", 0.3161, 0.1496, 0.662], ["O", 0.8935, 0.7039, 0.9071], ["O", 0.3308, 0.3457, 0.7148], ["Hf", 0.9072, 0.084, 0.8802], ["O", 0.2637, 0.9642, 0.9084], ["O", 0.3629, 0.4543, 0.7983], ["N", 0.0154, 0.1512, 0.7222], ["O", 0.3383, 0.1729, 0.9628], ["Sn", 0.3864, 0.1643, 0.801], ["O", 0.5708, 0.7153, 0.7984], ["O", 0.7961, 0.1423, 0.9094], ["Hf", 0.5735, 0.7693, 0.8702], ["O", 0.8595, 0.2729, 0.8453], ["Sn", 0.2161, 0.1097, 0.9273], ["O", 0.9173, 0.4363, 0.9058], ["O", 0.1292, 0.5181, 0.7715], ["O", 0.0157, 0.9963, 0.963], ["O", 0.5961, 0.6028, 0.8479], ["Sn", 0.0537, 0.0145, 0.7522], ["Sn", 0.9705, 0.3166, 0.9349], ["O", 0.222, 0.749, 0.8017], ["O", 0.4322, 0.0429, 0.7756], ["O", 0.1938, 0.0317, 0.7162], ["O", 0.0785, 0.8275, 0.7664], ["Hf", 0.6393, 0.1208, 0.7535], ["O", 0.8141, 0.8234, 0.7158], ["O", 0.4068, 0.7464, 0.7626], ["O", 0.4982, 0.9833, 0.9614], ["O", 0.3404, 0.6616, 0.9614], ["O", 0.4892, 0.0082, 0.6611], ["O", 0.1563, 0.3347, 0.96], ["O", 0.7376, 0.2404, 0.7925], ["Hf", 0.074, 0.8425, 0.8837], ["O", 0.9771, 0.5629, 0.8435], ["O", 0.2201, 0.5571, 0.913], ["O", 0.0675, 0.878, 0.8401], ["Hf", 0.8058, 0.0088, 0.692], ["O", 0.5153, 0.3378, 0.7765], ["Sn", 0.1327, 0.6615, 0.6869], ["Hf", 0.346, 0.6411, 0.8065], ["Hf", 0.5936, 0.5386, 0.8029], ["O", 0.1758, 0.813, 0.9611], ["O", 0.1572, 0.7121, 0.8879], ["Hf", 0.8588, 0.8416, 0.9357], ["O", 0.8305, 0.6639, 0.9629], ["O", 0.9973, 0.0263, 0.6622], ["O", 0.6522, 0.9724, 0.7234], ["O", 0.303, 0.6527, 0.6614], ["O", 0.3304, 0.2339, 0.838], ["O", 0.8615, 0.8644, 0.77], ["O", 0.4884, 0.5814, 0.8979], ["Hf", 0.8595, 0.6784, 0.7489], ["Hf", 0.6904, 0.6778, 0.6826], ["N", 0.8301, 0.2893, 0.7315], ["Sn", 0.1658, 0.1726, 0.6891], ["Sn", 0.177, 0.2837, 0.8161], ["N", 0.0284, 0.004, 0.9032], ["O", 0.1846, 0.3389, 0.6619]]}, "definitions": "The barrier for holes is the channel's valence edge less the insulator's, and that for electrons is the insulator's conduction edge less the channel's. By our own rule, the glass's valence edge passes over one filled level for every 20 anions, which in oxides usually puts it 0.2 to 0.7 eV under the highest, and with nitrogen can put it further. Its conduction edge passes over up to as many empty levels that are spread over fewer than ten atoms.", "run_times": ["r²SCAN and HSE06 on the channel's crystal (8 atoms): 8 s on 16 vCPUs (Intel Xeon).", "melt, quench and vibrations of the glass with PET-MAD, 6 runs (105 atoms): 1,561 to 1,660 s each on 4 vCPUs (AMD EPYC).", "r²SCAN relaxation of the glass in the DFT code, 6 runs (105 atoms): 185 to 897 s each on 16 vCPUs (AMD EPYC).", "levels of the glass in the DFT code, once with HSE06 and twice with dielectric-dependent PBE0, 6 runs (105 atoms): 459 to 906 s each on 16 vCPUs (AMD EPYC, Intel Xeon).", "melt and quench of the insulator on the channel with PET-MAD, 10 runs (275 atoms): 801 to 3,476 s each on 16 vCPUs (AMD EPYC, Intel Xeon).", "r²SCAN relaxation of the stack in the DFT code, 10 runs (371 atoms): 327 to 1,186 s each on 16 vCPUs (AMD EPYC, Intel Xeon)."]}